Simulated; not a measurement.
{"formula": "MnPt3", "space_group": "Pm-3m", "property": "Raman spectrum", "method": {"name": "harmonic modes at Γ, from force constants by displacements in r²SCAN", "program": "The DFT code, with our own scripts for the modes and their symmetries", "known_error": "In our tests on 8 metals, half of 23 measured Raman lines were met within 2.1%, but three were 13 to 15% off."}, "notes": ["Scattering by magnons is left out.", "The k-points can move a metal's low modes far: in our tests a denser mesh raised one by half in one metal, and made a large imaginary one real in another.", "The values leave out spin–orbit coupling.", "The remaining notes are on the crystal's structure and ground state.", "r²SCAN can give a metal moments that are too large, or that the real one lacks, and can choose the wrong order."], "caution": "The crystal's structure or ground state is in some doubt; see the notes after the results.", "structure": {"cell": {"a": 3.909}, "sites": [["Mn", "1a", 0, 0, 0], ["Pt", "3c", 0, 0.5, 0.5]], "relaxed_in": "r²SCAN", "starting_structure": "a measured one from the Crystallography Open Database"}, "values": {"lines_allowed_by_symmetry": 0, "strongest_line_cm-1": null, "strongest_line_percent_of_area": null, "strongest_line_efficiency_1e-9_per_cm_per_sr": 0, "total_efficiency_1e-9_per_cm_per_sr": 0, "lines": [], "optical_modes_by_where_symmetry_allows_them": {"infrared": "2T1u", "neither Raman nor infrared": "T2u"}}, "ground_state": {"method": "r²SCAN", "program": "dft", "energy_above_hull_meV_per_atom": 0, "magnetic_order": "ferromagnetic"}, "notes_on_the_results": {"notes": ["There is no first-order Raman line. Weaker scattering by pairs of phonons isn't calculated.", "A separate calculation of its harmonic spectrum, by frozen waves, found no imaginary mode at its own wavevectors.", "The remaining notes are on the crystal's structure and ground state.", "Learned potentials relaxed some other structures of this formula and put them higher, and DFT didn't calculate them, so one may still be lower."]}, "run_times": {"this_property": ["r²SCAN finite-difference Γ-point phonons with their ground state (4 atoms, 3,456 k-points, spin-polarised): 2.0 min on 16 vCPUs (AMD EPYC)."]}}